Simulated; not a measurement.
{"material": "BiScO₃/PbZr₀.₂₅Sn₀.₇₅O₃ on KTaO₃(001)", "family": "junctions of perovskite oxides", "design": {"substrate": "KTaO3", "face": "001", "first": "BiScO3", "second": "PbZr0.25Sn0.75O3"}, "junction": "BiScO₃/PbZr₀.₂₅Sn₀.₇₅O₃ on KTaO₃(001)", "structure": "perovskite", "substrate": "KTaO₃", "face": "(001)", "method": {"program": "dft", "version": "0.2.0 for most permittivities and relaxations of superlattices", "settings": "PAW at 520 eV. Each layer is relaxed in r²SCAN as a strained bulk crystal. Its band edges are those of a dielectric-dependent hybrid, which is PBE0 with its share of exact exchange set once to the inverse of the layer's electronic permittivity in r²SCAN. r²SCAN adds the shifts from a finer k-mesh and from spin–orbit coupling. The potentials at the atoms of an r²SCAN superlattice line up the two layers, whose middles are held while the interfaces relax, and the barriers are the mean of its two interfaces'."}, "check_against_measurements": {"summary": "The barrier for holes was compared with five measured junctions (Schafranek et al., 2011; Treske et al., 2015; Baniecki et al., 2017; Kim et al., 2019; Hoffmann et al., 2026), which are too few for a verdict. Two of the five are photoemission values that their authors think 0.3 and 0.4 eV too small, and two more junctions were left out since laboratories disagree. Its mean error was 0.58 eV in a value, more than the measured values' mean size of 0.34 eV, and 0.43 eV in a change between two junctions, which beats predicting no change (0.73 eV) only through one of the five. Two barriers calculated as 1.1 eV were measured as 0.16 and 0.30 eV, and one calculated as −0.54 eV as 0.15 eV. HSE06, which hadn't been chosen beforehand, did better on the same five, with 0.37 eV in a value and 0.16 eV in a change. The barrier for electrons did worse than predicting no change, with a mean error of 1.2 eV on six junctions, whose values were derived from valence offsets and gaps, or from tunnelling fits that their authors call underestimates (Kim et al., 2017 and 2019; Cho et al., 2021). Alloys and the gaps are unchecked.", "properties": {"barrier for holes": {"bar": "missed, with too few cases, an error in a change of 0.43 eV, against a bar of 0.35 and 0.73 for predicting no change, and an error in a value of 0.58 eV, against a bar of 0.17", "least_change_taken_as_resolved": "0.75 eV"}}, "failed": {"barrier for electrons": "an error in a change of 0.83 eV, against a bar of 0.13 and 0.27 for predicting no change"}}, "warnings": "An alloy is one small ordered cell, the interfaces are undoped, and the atoms don't vibrate. Whether a layer could be grown, or would relax its strain, separate or take another structure, is untested. Each bulk layer keeps a centre of inversion, so a ferroelectric is calculated unpolarised. The superlattice's free planes can polarise. In five junctions with a titanate, barring their moves in the plane changed the r²SCAN line-up by up to 0.05 eV. Relaxed in the DFT code's r²SCAN, eleven alloys' lattice constants lay from 0.1% below to 0.8% above the interpolated ones, so an alloy's strains can be out by that much. Two B cations in equal amounts are in rock-salt order, whose gap may be far from a random alloy's. The layers share an AO plane at one interface and a BO₂ plane at the other, and the barriers are the mean of the two. Those planes leave no charge even where the cations' valences differ, so any electron gas is left out.", "definitions": "The barrier for electrons is the second layer's conduction edge less the first's, and that for holes is the first's valence edge less the second's. Of the four methods, the last is the result, and the only one that the check against measurements speaks of. The substrate only sets the lattice in the plane. Strain is positive under tension, against a lattice that in an alloy is interpolated linearly between calculated ones.", "barriers_from_the_first_layer_into_the_second_eV": {"r²SCAN": {"electrons": -0.689, "holes": 0.287}, "HSE06": {"electrons": -0.789, "holes": 0.342}, "dielectric-dependent hybrid": {"electrons": -0.734, "holes": 0.363}, "that hybrid with spin–orbit coupling": {"electrons": -0.55, "holes": 0.346}}, "calculated_alignment": "staggered (type II)", "layers": [{"material": "BiScO₃", "is_an_ordered_model_of_an_alloy": false, "strains_along_the_cell_vectors_in_the_plane_percent": [-0.95, -0.95], "principal_strains_in_the_plane_percent": [-0.95, -0.95], "strain_along_the_growth_percent": 0.68, "mean_bonds_A": {"Sc–O": 2.112}, "mean_B_O_B_angles_degrees": {"in the plane": 143.4, "across the plane": 143.9}, "electronic_permittivity_r2scan": 6.05, "share_of_exact_exchange": 0.165, "orbitals_of_the_edges_r2scan": {"valence": {"O 2p": 0.784, "Sc 4s": 0.006, "Sc 3d": 0.022, "Bi 6s": 0.16, "Bi 6p": 0.022}, "conduction": {"O 2s": 0.132, "O 2p": 0.114, "Sc 3s": 0.006, "Sc 4s": 0.012, "Sc 3d": 0.218, "Bi 6p": 0.517}}, "gap_eV": {"r²SCAN": 3.278, "HSE06": 3.916, "dielectric-dependent hybrid": 4.018, "that hybrid with spin–orbit coupling": 3.525}, "structure_before_relaxing_A": {"symbols": ["O", "O", "O", "O", "O", "O", "O", "O", "O", "O", "O", "O", "Sc", "Sc", "Sc", "Sc", "Bi", "Bi", "Bi", "Bi"], "cell": [[5.643, 0.0, 0.0], [0.0, 5.643, 0.0], [0.0, 0.0, 8.103172]], "positions": [[1.269675, 1.551825, -0.202574], [4.091175, 1.269675, 0.202574], [1.551825, 4.373325, -0.202574], [4.373325, 4.091175, 0.202574], [0.282158, 0.0, 2.025793], [2.539342, 2.8215, 2.025793], [1.269675, 1.551825, 4.25416], [4.091175, 1.269675, 3.849012], [1.551825, 4.373325, 4.25416], [4.373325, 4.091175, 3.849012], [-0.282158, 0.0, 6.077379], [3.103658, 2.8215, 6.077379], [0.0, 0.0, 0.0], [2.8215, 2.8215, 0.0], [0.0, 0.0, 4.051586], [2.8215, 2.8215, 4.051586], [2.8215, 0.0, 2.025793], [0.0, 2.8215, 2.025793], [2.8215, 0.0, 6.077379], [0.0, 2.8215, 6.077379]]}, "structure_after_relaxing_A": {"symbols": ["O", "O", "O", "O", "O", "O", "O", "O", "O", "O", "O", "O", "Sc", "Sc", "Sc", "Sc", "Bi", "Bi", "Bi", "Bi"], "cell": [[5.643, 0.0, 0.0], [0.0, 5.643, 0.0], [0.0, 0.0, 8.112075]], "positions": [[1.060788, 1.740361, 7.659018], [3.882288, 1.081139, 0.453057], [1.760712, 4.561861, 7.659018], [4.582212, 3.902639, 0.453057], [0.638823, 0.16853, 2.028019], [2.182677, 2.99003, 2.028019], [1.060788, 1.740361, 4.509095], [3.882288, 1.081139, 3.60298], [1.760712, 4.561861, 4.509095], [4.582212, 3.902639, 3.60298], [5.004177, -0.16853, 6.084056], [3.460323, 2.65297, 6.084056], [0.0, 0.0, -0.0], [2.8215, 2.8215, -0.0], [-0.0, 0.0, 4.056038], [2.8215, 2.8215, 4.056038], [2.870314, -0.202668, 2.028019], [-0.048814, 2.618832, 2.028019], [2.772686, 0.202668, 6.084056], [0.048814, 3.024168, 6.084056]]}}, {"material": "PbZr₀.₂₅Sn₀.₇₅O₃", "is_an_ordered_model_of_an_alloy": true, "strains_along_the_cell_vectors_in_the_plane_percent": [-2.39, -2.39], "principal_strains_in_the_plane_percent": [-2.39, -2.39], "strain_along_the_growth_percent": 2.67, "mean_bonds_A": {"Zr–O": 2.081, "Sn–O": 2.056}, "mean_B_O_B_angles_degrees": {"in the plane": 156.6, "across the plane": 166.9}, "electronic_permittivity_r2scan": 5.62, "share_of_exact_exchange": 0.178, "orbitals_of_the_edges_r2scan": {"valence": {"O 2s": 0.007, "O 2p": 0.707, "Sn 5p": 0.009, "Pb 6s": 0.266, "Pb 6p": 0.01}, "conduction": {"O 2s": 0.136, "O 2p": 0.058, "Zr 4d": 0.014, "Pb 6p": 0.786}}, "gap_eV": {"r²SCAN": 2.876, "HSE06": 3.469, "dielectric-dependent hybrid": 3.647, "that hybrid with spin–orbit coupling": 3.321}, "structure_before_relaxing_A": {"symbols": ["O", "O", "O", "O", "O", "O", "O", "O", "O", "O", "O", "O", "Zr", "Sn", "Sn", "Sn", "Pb", "Pb", "Pb", "Pb"], "cell": [[5.643, 0.0, 0.0], [0.0, 5.643, 0.0], [0.0, 0.0, 8.294372]], "positions": [[1.269675, 1.551825, -0.207374], [4.091175, 1.269675, 0.207374], [1.551825, 4.373325, -0.207374], [4.373325, 4.091175, 0.207374], [0.28213, 0.0, 2.073593], [2.53937, 2.8215, 2.073593], [1.551825, 1.269675, 4.35456], [4.373325, 1.551825, 3.939812], [1.269675, 4.091175, 4.35456], [4.091175, 4.373325, 3.939812], [-0.28213, 0.0, 6.220779], [3.10363, 2.8215, 6.220779], [0.0, 0.0, 0.0], [2.8215, 2.8215, 0.0], [0.0, 0.0, 4.147186], [2.8215, 2.8215, 4.147186], [2.8215, 0.0, 2.073593], [0.0, 2.8215, 2.073593], [2.8215, 0.0, 6.220779], [0.0, 2.8215, 6.220779]]}, "structure_after_relaxing_A": {"symbols": ["O", "O", "O", "O", "O", "O", "O", "O", "O", "O", "O", "O", "Zr", "Sn", "Sn", "Sn", "Pb", "Pb", "Pb", "Pb"], "cell": [[5.643, 0.0, 0.0], [0.0, 5.643, 0.0], [0.047371, -0.045472, 8.393643]], "positions": [[1.206014, 1.643855, 8.241657], [3.941278, 1.148387, -0.002433], [1.749093, 4.449141, 8.396076], [4.484356, 3.953673, 0.151986], [0.166457, 0.136064, 2.126049], [2.643855, 2.619709, 2.115267], [1.722504, 1.10337, 4.361227], [4.552962, 1.687882, 4.19515], [1.137409, 3.909647, 4.198493], [3.967867, 4.494158, 4.032416], [5.523914, -0.181536, 6.267595], [3.046516, 2.977819, 6.278376], [0.0, 0.0, -0.0], [2.8215, 2.8215, -0.0], [0.023685, -0.022736, 4.196822], [2.845185, 2.798764, 4.196822], [2.782329, 0.055588, 2.093343], [0.073309, 2.771161, 2.13577], [2.908042, -0.10106, 6.3003], [-0.025939, 2.826367, 6.257873]]}}], "superlattice": {"thicknesses_A": {"BiScO₃": 22.3, "PbZr₀.₂₅Sn₀.₇₅O₃": 27.3}, "atoms_held": [1, 3, 6, 8, 11, 14, 17, 20, 23, 26, 29, 31, 34, 36, 39, 42, 45, 48, 51, 53, 56, 59, 63, 66, 70, 73, 76, 79, 82, 85, 89, 92, 95, 98, 102, 105, 108, 111, 115, 118], "structure_before_relaxing_A": {"symbols": ["O", "O", "O", "O", "O", "O", "O", "O", "O", "O", "O", "O", "O", "O", "O", "O", "O", "O", "O", "O", "O", "O", "O", "O", "O", "O", "O", "O", "O", "O", "O", "O", "O", "Sc", "Sc", "Sc", "Sc", "Sc", "Sc", "Sc", "Sc", "Sc", "Sc", "Sc", "Bi", "Bi", "Bi", "Bi", "Bi", "Bi", "Bi", "Bi", "Bi", "Bi", "Bi", "O", "O", "O", "O", "O", "O", "O", "O", "O", "O", "O", "O", "O", "O", "O", "O", "O", "O", "O", "O", "O", "O", "O", "O", "O", "O", "O", "O", "O", "O", "O", "O", "O", "O", "O", "O", "O", "O", "O", "Zr", "Zr", "Zr", "Sn", "Sn", "Sn", "Sn", "Sn", "Sn", "Sn", "Sn", "Sn", "Sn", "Pb", "Pb", "Pb", "Pb", "Pb", "Pb", "Pb", "Pb", "Pb", "Pb", "Pb", "Pb", "Pb"], "cell": [[5.643, 0.0, 0.0], [0.0, 5.643, 0.0], [0.153956, -0.147784, 49.587546]], "positions": [[1.214744, 1.592577, 49.134489], [1.060788, 1.740361, 7.659018], [1.060788, 1.740361, 15.771093], [3.882288, 1.081139, 8.565132], [3.882288, 1.081139, 16.677207], [1.914668, 4.414077, 49.134489], [1.760712, 4.561861, 7.659018], [1.760712, 4.561861, 15.771093], [4.582212, 3.902639, 8.565132], [4.582212, 3.902639, 16.677207], [0.638823, 0.16853, 2.028019], [0.638823, 0.16853, 10.140094], [0.638823, 0.16853, 18.252169], [2.182677, 2.99003, 2.028019], [2.182677, 2.99003, 10.140094], [2.182677, 2.99003, 18.252169], [1.060788, 1.740361, 4.509095], [1.060788, 1.740361, 12.62117], [1.060788, 1.740361, 20.733245], [3.882288, 1.081139, 3.60298], [3.882288, 1.081139, 11.715055], [3.882288, 1.081139, 19.82713], [1.760712, 4.561861, 4.509095], [1.760712, 4.561861, 12.62117], [1.760712, 4.561861, 20.733245], [4.582212, 3.902639, 3.60298], [4.582212, 3.902639, 11.715055], [4.582212, 3.902639, 19.82713], [5.004177, 5.47447, 6.084056], [5.004177, 5.47447, 14.196131], [3.460323, 2.65297, 6.084056], [3.460323, 2.65297, 14.196131], [3.460323, 2.65297, 22.308206], [-0.0, -0.0, -0.0], [5.643, -0.0, 8.112075], [5.643, -0.0, 16.22415], [2.8215, 2.8215, 8.112075], [2.8215, 2.8215, 16.22415], [5.643, -0.0, 4.056038], [5.643, -0.0, 12.168113], [5.643, -0.0, 20.280188], [2.8215, 2.8215, 4.056038], [2.8215, 2.8215, 12.168113], [2.8215, 2.8215, 20.280188], [2.870314, 5.440332, 2.028019], [2.870314, 5.440332, 10.140094], [2.870314, 5.440332, 18.252169], [5.594186, 2.618832, 2.028019], [5.594186, 2.618832, 10.140094], [5.594186, 2.618832, 18.252169], [2.772686, 0.202668, 6.084056], [2.772686, 0.202668, 14.196131], [0.048814, 3.024168, 6.084056], [0.048814, 3.024168, 14.196131], [5.691814, 3.024168, 22.308206], [1.170486, 1.677959, 24.254631], [1.217857, 1.632487, 32.648274], [1.265228, 1.587015, 41.041917], [3.953121, 1.137019, 24.404184], [4.000492, 1.091547, 32.797827], [4.047863, 1.046075, 41.19147], [4.095234, 1.000603, 49.585113], [1.713565, 4.483245, 24.40905], [1.760936, 4.437773, 32.802693], [1.808307, 4.392301, 41.196336], [4.496199, 3.942305, 24.558603], [4.54357, 3.896833, 32.952246], [4.590941, 3.851361, 41.345889], [4.484356, 3.953673, 0.151986], [0.1783, 0.124696, 26.532666], [0.225671, 0.079224, 34.926309], [0.273042, 0.033752, 43.319952], [2.655698, 2.608341, 26.521884], [2.703069, 2.562869, 34.915527], [2.75044, 2.517397, 43.30917], [1.734347, 1.092002, 28.767844], [1.781718, 1.04653, 37.161487], [1.829089, 1.001058, 45.55513], [4.564805, 1.676514, 28.601767], [4.612176, 1.631042, 36.99541], [4.659547, 1.58557, 45.389053], [1.149252, 3.898279, 28.60511], [1.196623, 3.852807, 36.998753], [1.243994, 3.807335, 45.392396], [3.97971, 4.48279, 28.439033], [4.027081, 4.437318, 36.832676], [4.074452, 4.391846, 45.226319], [5.488386, 5.495568, 22.280569], [5.535757, 5.450096, 30.674212], [5.583128, 5.404624, 39.067855], [5.630499, 5.359152, 47.461498], [3.058359, 2.966451, 30.684993], [3.10573, 2.920979, 39.078636], [3.153101, 2.875507, 47.472279], [5.654843, -0.011368, 24.406617], [5.702214, -0.05684, 32.80026], [5.749585, -0.102312, 41.193903], [2.833343, 2.810132, 24.406617], [2.880714, 2.76466, 32.80026], [2.928085, 2.719188, 41.193903], [2.8215, 2.8215, -0.0], [5.678528, -0.034104, 28.603439], [5.725899, -0.079576, 36.997082], [5.77327, -0.125048, 45.390725], [2.857028, 2.787396, 28.603439], [2.904399, 2.741924, 36.997082], [2.95177, 2.696452, 45.390725], [2.794172, 0.04422, 26.49996], [2.841543, -0.001252, 34.893603], [2.888914, -0.046724, 43.287246], [0.085152, 2.759793, 26.542387], [0.132523, 2.714321, 34.93603], [0.179894, 2.668849, 43.329673], [2.872514, 5.576044, 22.313274], [2.919885, 5.530572, 30.706917], [2.967256, 5.4851, 39.10056], [3.014627, 5.439628, 47.494203], [5.628904, 2.814999, 30.66449], [5.676275, 2.769527, 39.058133], [5.723646, 2.724055, 47.451776]]}, "structure_after_relaxing_A": {"symbols": ["O", "O", "O", "O", "O", "O", "O", "O", "O", "O", "O", "O", "O", "O", "O", "O", "O", "O", "O", "O", "O", "O", "O", "O", "O", "O", "O", "O", "O", "O", "O", "O", "O", "Sc", "Sc", "Sc", "Sc", "Sc", "Sc", "Sc", "Sc", "Sc", "Sc", "Sc", "Bi", "Bi", "Bi", "Bi", "Bi", "Bi", "Bi", "Bi", "Bi", "Bi", "Bi", "O", "O", "O", "O", "O", "O", "O", "O", "O", "O", "O", "O", "O", "O", "O", "O", "O", "O", "O", "O", "O", "O", "O", "O", "O", "O", "O", "O", "O", "O", "O", "O", "O", "O", "O", "O", "O", "O", "O", "Zr", "Zr", "Zr", "Sn", "Sn", "Sn", "Sn", "Sn", "Sn", "Sn", "Sn", "Sn", "Sn", "Pb", "Pb", "Pb", "Pb", "Pb", "Pb", "Pb", "Pb", "Pb", "Pb", "Pb", "Pb", "Pb"], "cell": [[5.643, 0.0, 0.0], [0.0, 5.643, 0.0], [0.153956, -0.147784, 49.587546]], "positions": [[1.198832, 1.617774, 49.400065], [1.060788, 1.740361, 7.659018], [1.047235, 1.751213, 15.776766], [3.882288, 1.081139, 8.565132], [3.871262, 1.077842, 16.672816], [1.914798, 4.420637, 49.401156], [1.760712, 4.561861, 7.659018], [1.756217, 4.568657, 15.77518], [4.582212, 3.902639, 8.565132], [4.566081, 3.921633, 16.702545], [0.573098, 0.192962, 2.042748], [0.638823, 0.16853, 10.140094], [0.633414, 0.226281, 18.223097], [2.228464, 2.978609, 2.037396], [2.182677, 2.99003, 10.140094], [2.207463, 2.949356, 18.233585], [1.054955, 1.744291, 4.485246], [1.060788, 1.740361, 12.62117], [1.011199, 1.786993, 20.607655], [3.905969, 1.101175, 3.575641], [3.882288, 1.081139, 11.715055], [3.900442, 1.079262, 19.79885], [1.770206, 4.571801, 4.476531], [1.760712, 4.561861, 12.62117], [1.717953, 4.530035, 20.573569], [4.569542, 3.902095, 3.623095], [4.582212, 3.902639, 11.715055], [4.644252, 3.832961, 20.074357], [4.996337, 5.480103, 6.091369], [5.004177, 5.47447, 14.196131], [3.461466, 2.647859, 6.089292], [3.460323, 2.65297, 14.196131], [3.340354, 2.814685, 22.340632], [0.031478, -0.040033, -0.046244], [5.643, 0.0, 8.112075], [5.626806, -0.004513, 16.204905], [2.8215, 2.8215, 8.112075], [2.834623, 2.830552, 16.221108], [5.608273, -0.018083, 4.062734], [5.643, 0.0, 12.168113], [5.684446, 0.028303, 20.263495], [2.851474, 2.818162, 4.069465], [2.8215, 2.8215, 12.168113], [2.768132, 2.803199, 20.271083], [2.808183, 5.417825, 2.002457], [2.870314, 5.440332, 10.140094], [2.856464, 5.458149, 18.239535], [5.600577, 2.529608, 1.998595], [5.594186, 2.618832, 10.140094], [5.637601, 2.577697, 18.292093], [2.760351, 0.194663, 6.079166], [2.772686, 0.202668, 14.196131], [0.050062, 3.011973, 6.063588], [0.048814, 3.024168, 14.196131], [5.555038, 3.149353, 22.141338], [1.231617, 1.677962, 24.130651], [1.217857, 1.632487, 32.648274], [1.267378, 1.592345, 41.058861], [4.012595, 1.184687, 24.636207], [4.000492, 1.091547, 32.797827], [4.05659, 1.055106, 41.219704], [4.062473, 1.012453, 49.983619], [1.727881, 4.482867, 24.231015], [1.760936, 4.437773, 32.802693], [1.821901, 4.406378, 41.173847], [4.526186, 3.978139, 24.648866], [4.54357, 3.896833, 32.952246], [4.598772, 3.851451, 41.339959], [4.460969, 3.943804, 0.378316], [0.285381, 0.013455, 26.549624], [0.225671, 0.079224, 34.926309], [0.303287, -0.034635, 43.325431], [2.584094, 2.730542, 26.525762], [2.703069, 2.562869, 34.915527], [2.725885, 2.58009, 43.308968], [1.746063, 1.094004, 28.779604], [1.781718, 1.04653, 37.161487], [1.8113, 1.028389, 45.550738], [4.552581, 1.660543, 28.548092], [4.612176, 1.631042, 36.99541], [4.65377, 1.587222, 45.269851], [1.151078, 3.898524, 28.69248], [1.196623, 3.852807, 36.998753], [1.277627, 3.840315, 45.478177], [4.002385, 4.471704, 28.438274], [4.027081, 4.437318, 36.832676], [4.064306, 4.398459, 45.266134], [5.317012, 5.453098, 22.342056], [5.519962, 5.481766, 30.680426], [5.583128, 5.404624, 39.067855], [5.52256, 5.583518, 47.461495], [3.079355, 2.942794, 30.687549], [3.10573, 2.920979, 39.078636], [3.235469, 2.673324, 47.501069], [5.663242, 0.044017, 24.437282], [5.702214, -0.05684, 32.80026], [5.753905, -0.100178, 41.197235], [2.876966, 2.835816, 24.415912], [2.880714, 2.76466, 32.80026], [2.930662, 2.725814, 41.194922], [2.763245, 2.812256, -0.010146], [5.695155, -0.028223, 28.612528], [5.725899, -0.079576, 36.997082], [5.76472, -0.125366, 45.402852], [2.853759, 2.791557, 28.605019], [2.904399, 2.741924, 36.997082], [2.962209, 2.700313, 45.391288], [2.821276, 0.023792, 26.527346], [2.841543, -0.001252, 34.893603], [2.885833, -0.04603, 43.292133], [0.075536, 2.837543, 26.551639], [0.132523, 2.714321, 34.93603], [0.190612, 2.694282, 43.317085], [2.781167, 5.757132, 22.324514], [2.925245, 5.534716, 30.710544], [2.967256, 5.4851, 39.10056], [3.011813, 5.490815, 47.450164], [5.625816, 2.804959, 30.669155], [5.676275, 2.769527, 39.058133], [5.744556, 2.60006, 47.448638]]}}, "run_times": ["r²SCAN relaxation of a strained layer in the DFT code, 4 runs (20 atoms): 52 to 75 s each on 16 vCPUs (AMD EPYC, Intel Xeon).", "r²SCAN bands and permittivity of a strained layer in the DFT code, 2 runs (20 atoms): 155 to 164 s each on 16 vCPUs (AMD EPYC, Intel Xeon).", "r²SCAN, HSE06, dielectric-dependent hybrid and spin–orbit levels of a strained layer in the DFT code, 2 runs (20 atoms): 181 to 223 s each on 16 vCPUs (AMD EPYC, Intel Xeon).", "r²SCAN relaxation of the superlattice (120 atoms): 699 s on 16 vCPUs (Intel Xeon)."]}